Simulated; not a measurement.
{"material": "amorphous ZrSiO₄", "defect": "interstitial Cl", "method": "These results are calculated by density functional theory, in the hybrid HSE06 unless a key names another functional. The film is modelled by 6 periodic cells, with no surface, which were chosen from 8 for a low energy, a wide gap and few dangling bonds. First the learned potential PET-MAD-S 1.6 quenched them from the melt at about 70 K/ps, with springs to keep hot anions from pairing. r²SCAN then aged each by keeping whichever of over 100 local disturbances lowered it, and r²SCAN+rVV10 relaxed it to zero stress. Plain r²SCAN then relaxed its atoms once more. Each site is a random hollow of a cell. The film only relaxes about the defect, and isn't melted or annealed with it, so an impurity that was there during growth may be bonded otherwise. The search can move the defect by a bond or more, and to another place at each charge. Our plane-wave PAW DFT code relaxed each charge at fixed volume and spin, first in r²SCAN (500 eV) from distorted starts and from the neighbouring charges' structures, and then in HSE06 (450 eV) from the best of those, at Γ. Spin–orbit coupling and zero-point motion are left out. Charged cells have Kumagai and Oba's correction, and vertical levels that of Gake et al., both in our own code, with the film's dielectric constants from perturbation theory in r²SCAN, at Γ in one to three of its cells.", "known_error": "In our tests, mostly on vacancies, H and main-group guests in oxides and nitrides, a site's thermodynamic level in HSE06 moved by 0.05 eV in VASP at the same structures (root mean square), by 0.2 in a cell four times as large, and by 0.2 with 60% more starts, which moved a mean of six sites by 0.1. Most hardly moved, and a few by 1 eV or more. Those starts moved HSE06's vertical levels by 0.4 eV, and formation energies in both HSE06 and r²SCAN by 0.2, apart from two sites in Si₃N₄. Where we compared them, HSE06's gaps of such cells lay from about 1.5 eV under measured ones (SiO₂ and AlN) to about 1 over (Nb₂O₅), so whether a level near an edge is in a real film's gap isn't settled.", "check_against_measurements": "In HSE06, eleven vertical levels in amorphous oxides were 0.9 eV from measured absorption, photoemission and detrapping energies (root mean square), which misses our bar of 0.6, though an absorption also has the attraction that these leave out. The error in a change was 1.2 eV, against 2.1 for predicting none. HSE06's thermodynamic levels in two silicate glasses failed against redox potentials in melts: under 80% of pairs were in order, and changes were worse than predicting none. A melt compensates each charge and these cells don't, and the errors follow the defect's charge, by about 1 eV for each unit.", "definitions": "A level is the Fermi level at which two relaxed charges are equal in energy, whatever barrier lies between them. A vertical level keeps the atoms of its first charge, and has no attraction between electron and hole. Each method's edges are its own highest filled and lowest empty levels of the same cell with nothing added. They can be tail states, and they and the film's own traps can lie on the miscoordinated atoms that a fast quench leaves. U is the level at which a charge gains an electron less that at which it loses one. It is given only at sites where every carrier is on or beside the defect, so its mean needn't be the difference of the mean levels. A carrier counts as spread if under about half of it lies in a sphere of 15 atoms' volume. So small a cell can't hold a shallow, hydrogen-like state. A state with no unpaired electron is spin-restricted. Each method has its own state of each charge, which is the lowest that it found, except that one with a spread carrier has to be 0.7 eV lower to count, and one with a carrier trapped elsewhere 0.5 eV. Charges that weren't tried can be lower, as the film itself can trap further carriers. A bond is any contact within 0.45 Å of the covalent radii's sum that no third atom bridges at over 80°. Formation energies have the Fermi level at the method's own valence edge, and exchange atoms with Cl₂ molecules. They leave out what the glass itself gained, where undoing the defect shows a gain. An atom's spin or share is that in its Voronoi cell.", "charges_tried": ["+1", "0", "−1"], "site": "4 of 6", "place_angstrom": [2.78, 4.11, 10.65], "the_host_cells_atoms_by_number_of_bonds_in_r2scan": {"O": {"2": 33, "3": 35, "4": 4}, "Si": {"4": 17, "5": 1}, "Zr": {"6": 12, "7": 6}}, "structure_before_relaxing_made_from_the_r2scan_host": {"lattice_angstrom": [[10.846, 0.21, 0.172], [0.213, 11.21, -0.001], [0.174, 0.002, 11.579]], "positions_angstrom": {"O1": [8.57, 2.97, 5.72], "O2": [5.64, 5.41, 5.76], "O3": [2.3, 5.78, 4.35], "O4": [2.47, 7.05, 11.01], "O5": [10.62, 5.9, 10.34], "O6": [0.46, 8.0, 5.78], "O7": [3.17, 10.49, 6.96], "O8": [10.67, 8.79, 9.89], "O9": [7.76, 0.84, 7.7], "O10": [6.37, 3.26, 7.26], "O11": [8.54, 9.72, 11.1], "O12": [6.51, 10.5, 3.13], "O13": [4.88, 1.15, 6.89], "O14": [5.99, 8.44, 1.15], "O15": [8.59, 6.03, 6.88], "O16": [7.96, 0.76, 4.34], "O17": [9.35, 3.87, 8.25], "O18": [7.89, 5.31, 4.38], "O19": [8.63, 9.18, 2.43], "O20": [5.11, 4.96, 3.17], "O21": [10.16, 7.31, 1.25], "O22": [7.58, 3.14, 3.2], "O23": [6.12, 10.3, 8.49], "O24": [3.49, 7.21, 6.15], "O25": [8.72, 9.7, 8.37], "O26": [3.63, 1.15, 0.22], "O27": [5.93, 10.76, 11.04], "O28": [5.2, 2.65, 4.39], "O29": [7.35, 4.81, 9.73], "O30": [5.32, 3.8, 11.09], "O31": [1.43, 4.14, 6.66], "O32": [4.11, 11.25, 4.72], "O33": [5.93, 7.72, 7.25], "O34": [2.47, 8.64, 8.59], "O35": [10.5, 1.64, 6.96], "O36": [5.76, 6.27, 11.53], "O37": [3.07, 11.15, 2.49], "O38": [9.95, 3.52, 11.6], "O39": [9.89, 1.64, 9.59], "O40": [2.86, 3.35, 3.25], "O41": [3.73, 10.82, 9.44], "O42": [1.37, 2.34, 8.55], "O43": [0.93, -0.23, 8.57], "O44": [7.2, 9.99, 6.17], "O45": [10.65, 5.83, 5.38], "O46": [9.45, 0.94, 0.59], "O47": [3.59, 8.78, 3.79], "O48": [9.92, 4.56, 2.79], "O49": [2.41, 6.13, 8.23], "O50": [8.32, 7.53, 9.67], "O51": [2.47, 1.77, 6.2], "O52": [6.78, 0.91, 1.2], "O53": [3.73, 3.32, 7.87], "O54": [5.7, 1.97, 9.26], "O55": [10.0, 10.4, 5.1], "O56": [10.48, 0.89, 3.0], "O57": [1.19, 0.58, 0.6], "O58": [5.08, 2.56, 1.94], "O59": [4.05, 6.93, 2.04], "O60": [4.88, 8.51, 9.91], "O61": [4.96, 5.71, 9.15], "O62": [3.18, 9.71, 0.42], "O63": [10.66, 6.79, 7.75], "O64": [10.86, 9.95, 1.33], "O65": [8.8, 7.97, 5.36], "O66": [7.84, 5.43, 1.69], "O67": [6.12, 7.45, 3.95], "O68": [1.23, 4.86, 1.47], "O69": [7.8, 2.2, 10.7], "O70": [1.63, 10.22, 4.55], "O71": [11.0, 8.53, 3.45], "O72": [11.0, 3.1, 4.73], "Si73": [10.66, 0.35, 1.49], "Si74": [2.9, 11.24, 0.87], "Si75": [9.88, 7.08, 6.23], "Si76": [3.12, 10.29, 3.84], "Si77": [0.23, 1.2, 8.3], "Si78": [0.4, 9.18, 4.62], "Si79": [2.58, 10.24, 8.44], "Si80": [9.07, 8.97, 9.78], "Si81": [10.16, 8.69, 2.05], "Si82": [5.18, 10.12, 9.76], "Si83": [7.49, 10.5, 7.68], "Si84": [3.55, 0.56, 6.19], "Si85": [9.39, 2.11, 11.12], "Si86": [8.33, 4.58, 2.99], "Si87": [2.26, 2.92, 7.33], "Si88": [5.08, 2.43, 7.86], "Si89": [4.44, 3.47, 3.1], "Si90": [5.85, 5.13, 10.37], "Zr91": [9.0, 5.82, 9.06], "Zr92": [6.68, 3.81, 5.23], "Zr93": [5.59, 1.87, 11.45], "Zr94": [1.73, 6.25, 6.35], "Zr95": [6.93, 6.95, 5.8], "Zr96": [4.05, 6.89, 4.14], "Zr97": [7.11, 10.05, 0.98], "Zr98": [1.15, 4.36, 3.39], "Zr99": [10.35, 5.33, 0.81], "Zr100": [8.01, 9.9, 4.4], "Zr101": [7.82, 2.53, 8.68], "Zr102": [4.26, 7.27, 8.21], "Zr103": [1.16, 7.15, 9.56], "Zr104": [3.88, 7.88, 0.24], "Zr105": [9.87, 1.35, 4.86], "Zr106": [10.11, 4.05, 6.37], "Zr107": [6.4, 1.32, 3.09], "Zr108": [6.13, 6.57, 1.91], "Cl109": [2.78, 4.11, 10.65]}}, "gap_in_hse06_ev": 5.34, "gap_in_r2scan_ev": 4.04, "levels": [{"charges": "+1/0", "above_valence_edge_in_hse06_ev": 2.49, "below_conduction_edge_in_hse06_ev": 2.85, "above_valence_edge_in_r2scan_ev": 1.36}, {"charges": "0/−1", "above_valence_edge_in_hse06_ev": 1.56, "below_conduction_edge_in_hse06_ev": 3.78, "above_valence_edge_in_r2scan_ev": 0.73}, {"charges": "+1/−1", "above_valence_edge_in_hse06_ev": 2.03, "below_conduction_edge_in_hse06_ev": 3.31, "above_valence_edge_in_r2scan_ev": 1.05}], "vertical_levels": [{"from_charge": "0", "to_charge": "−1", "above_valence_edge_in_hse06_ev": 3.58, "below_conduction_edge_in_hse06_ev": 1.76}], "u_by_charge_in_hse06_ev": {"0": -0.93}, "states_in_hse06": [{"charge": "+1", "unpaired_electrons": 0, "carriers": "on or beside the defect", "lowest_of_the_charges_tried_at_fermi_levels": "below 2.03 eV", "formation_energy_in_hse06_ev": -1.37, "formation_energy_in_r2scan_ev": -0.76, "correction_included_in_hse06_ev": 0.3, "bonds_of_the_added_Cl": "O at 1.68 Å", "new_bonds_between_anions": ["O68–Cl109 at 1.68 Å"], "unpaired_electrons_tried_in_either_method": [0, 2], "starts": {"HSE06": 1, "r²SCAN": 27}, "largest_force_ev_per_angstrom": 0.015, "relaxed_positions_of_atoms_that_moved_over_0.15_angstrom": {"O30": [5.22, 3.75, 10.98], "O66": [7.98, 5.48, 1.67], "O68": [1.2, 4.64, 1.32], "Zr99": [10.12, 5.39, 0.74], "Cl109": [2.68, 4.25, 11.91]}}, {"charge": "0", "unpaired_electrons": 1, "carriers": "on or beside the defect", "formation_energy_in_hse06_ev": 1.12, "formation_energy_in_r2scan_ev": 0.6, "bonds_of_the_added_Cl": "Zr at 2.52 Å", "atoms_with_most_spin": [{"atom": "Cl109", "spin": 0.51}, {"atom": "O68", "spin": 0.47, "from_the_added_atom_angstrom": 2.3, "bonds": "Zr at 2.03, Zr at 2.05 Å"}], "unpaired_electrons_tried_in_either_method": [1], "starts": {"HSE06": 1, "r²SCAN": 27}, "largest_force_ev_per_angstrom": 0.023, "relaxed_positions_of_atoms_that_moved_over_0.15_angstrom": {"O1": [8.35, 2.85, 5.82], "O2": [5.84, 5.6, 5.78], "O6": [0.56, 8.06, 5.67], "O7": [2.85, 10.61, 6.97], "O9": [7.6, 0.8, 7.64], "O10": [6.17, 3.27, 7.17], "O11": [8.54, 9.78, 10.91], "O12": [6.75, 10.53, 2.89], "O13": [4.66, 1.12, 7.02], "O14": [5.98, 8.73, 0.96], "O15": [8.69, 6.16, 6.92], "O16": [7.87, 0.67, 4.45], "O17": [9.25, 3.9, 8.08], "O18": [8.22, 5.08, 4.57], "O19": [8.38, 8.53, 2.46], "O20": [5.0, 4.69, 3.65], "O21": [10.23, 7.25, 1.06], "O24": [3.63, 7.11, 6.25], "O27": [5.95, 10.91, 10.91], "O28": [5.22, 2.39, 4.45], "O30": [5.46, 3.9, 11.28], "O31": [1.33, 4.21, 6.5], "O32": [4.13, 11.06, 4.85], "O33": [6.0, 7.7, 7.51], "O35": [10.42, 1.2, 6.89], "O36": [6.06, 6.42, 11.62], "O37": [3.41, 11.01, 2.51], "O38": [9.74, 3.7, 11.42], "O39": [9.81, 1.72, 9.45], "O40": [2.73, 3.23, 3.4], "O42": [1.24, 2.29, 8.31], "O43": [0.87, -0.24, 8.81], "O44": [7.15, 9.81, 6.11], "O45": [10.7, 5.95, 5.28], "O46": [9.56, 1.13, 0.48], "O47": [3.68, 8.6, 3.89], "O48": [10.01, 4.49, 2.63], "O51": [2.42, 1.83, 5.98], "O52": [6.77, 1.08, 1.1], "O53": [3.56, 3.38, 7.76], "O54": [5.57, 2.15, 9.26], "O55": [10.0, 10.34, 4.83], "O56": [10.31, 1.05, 3.0], "O57": [1.17, 0.18, 0.86], "O58": [4.95, 2.48, 2.02], "O59": [4.53, 6.89, 2.16], "O61": [4.95, 5.74, 9.39], "O62": [3.28, 9.58, 0.45], "O63": [10.79, 6.89, 7.69], "O64": [10.14, 10.06, 1.51], "O66": [7.79, 5.54, 1.95], "O67": [6.33, 7.58, 4.09], "O68": [1.39, 5.2, 1.76], "O69": [7.74, 2.2, 10.54], "O70": [1.67, 10.13, 4.29], "O71": [10.98, 8.42, 3.3], "O72": [10.75, 3.19, 4.79], "Si73": [10.51, 0.38, 1.56], "Si74": [2.97, 11.09, 0.95], "Si75": [10.02, 7.2, 6.21], "Si76": [3.25, 10.13, 3.85], "Si77": [0.15, 1.09, 8.22], "Si78": [0.42, 9.13, 4.43], "Si81": [9.97, 8.51, 2.01], "Si85": [9.31, 2.22, 10.98], "Si87": [2.12, 2.95, 7.13], "Si88": [4.9, 2.49, 7.84], "Si89": [4.32, 3.26, 3.28], "Si90": [5.99, 5.22, 10.52], "Zr92": [6.53, 3.86, 5.17], "Zr95": [7.03, 7.17, 6.02], "Zr96": [4.27, 6.72, 4.25], "Zr97": [7.15, 10.27, 0.75], "Zr98": [1.14, 4.39, 3.61], "Zr99": [10.59, 5.26, 0.71], "Zr101": [7.71, 2.53, 8.53], "Zr104": [4.05, 7.78, 0.28], "Zr106": [9.71, 4.28, 6.15], "Zr108": [6.56, 7.12, 2.0], "Cl109": [2.0, 3.72, 11.63]}}, {"charge": "−1", "unpaired_electrons": 0, "lowest_of_the_charges_tried_at_fermi_levels": "above 2.03 eV", "formation_energy_in_hse06_ev": 2.68, "formation_energy_in_r2scan_ev": 1.33, "correction_included_in_hse06_ev": 0.01, "bonds_of_the_added_Cl": "Zr at 2.42 Å", "unpaired_electrons_tried_in_either_method": [0], "starts": {"HSE06": 1, "r²SCAN": 15}, "largest_force_ev_per_angstrom": 0.012, "relaxed_positions_of_atoms_that_moved_over_0.15_angstrom": {"O1": [8.34, 2.84, 5.93], "O2": [5.9, 5.6, 5.78], "O3": [2.54, 5.71, 4.52], "O5": [10.89, 5.91, 10.35], "O6": [0.61, 8.08, 5.53], "O7": [2.79, 10.66, 6.97], "O9": [7.61, 0.65, 7.65], "O10": [6.14, 3.24, 7.16], "O11": [8.44, 9.6, 10.87], "O12": [6.73, 10.5, 2.91], "O13": [4.62, 1.13, 7.04], "O14": [5.96, 8.71, 0.96], "O15": [8.8, 6.18, 6.87], "O16": [7.82, 0.65, 4.51], "O17": [9.2, 3.88, 8.12], "O18": [8.29, 5.01, 4.56], "O19": [8.35, 8.55, 2.41], "O20": [5.07, 4.69, 3.64], "O21": [10.24, 7.36, 0.98], "O23": [5.99, 10.18, 8.4], "O24": [3.7, 7.16, 6.29], "O25": [8.59, 9.42, 8.24], "O26": [3.53, 1.02, 0.25], "O27": [5.96, 10.88, 10.91], "O28": [5.23, 2.39, 4.45], "O30": [5.33, 3.84, 11.31], "O31": [1.25, 4.22, 6.58], "O32": [4.12, 11.08, 4.86], "O33": [6.09, 7.59, 7.61], "O35": [10.42, 1.17, 6.9], "O36": [5.99, 6.36, 11.66], "O37": [3.46, 10.98, 2.52], "O38": [9.55, 3.93, 11.11], "O39": [9.8, 1.71, 9.43], "O40": [2.76, 3.26, 3.37], "O42": [1.25, 2.24, 8.31], "O43": [0.85, -0.26, 8.84], "O44": [7.1, 9.69, 6.11], "O45": [10.76, 5.95, 5.25], "O46": [9.66, 1.42, 0.5], "O47": [3.68, 8.61, 3.95], "O48": [10.01, 4.41, 2.5], "O50": [8.53, 7.25, 9.68], "O51": [2.4, 1.88, 5.96], "O52": [6.79, 1.03, 1.09], "O53": [3.53, 3.4, 7.76], "O54": [5.55, 2.12, 9.25], "O55": [9.98, 10.37, 4.85], "O56": [10.24, 1.08, 3.03], "O57": [1.13, 0.1, 0.95], "O58": [4.97, 2.45, 2.03], "O59": [4.52, 6.91, 2.21], "O61": [4.86, 5.71, 9.44], "O62": [3.23, 9.54, 0.47], "O63": [10.93, 7.01, 7.62], "O64": [9.9, 10.21, 1.42], "O65": [8.94, 8.04, 5.32], "O66": [7.74, 5.5, 1.99], "O67": [6.38, 7.58, 4.11], "O68": [1.33, 5.48, 2.01], "O69": [7.71, 2.15, 10.49], "O70": [1.67, 10.21, 4.27], "O71": [10.97, 8.63, 3.16], "O72": [10.69, 3.2, 4.8], "Si73": [10.45, 0.48, 1.56], "Si74": [2.94, 11.04, 0.98], "Si75": [10.09, 7.22, 6.17], "Si76": [3.25, 10.13, 3.87], "Si77": [0.15, 1.06, 8.23], "Si78": [0.42, 9.2, 4.37], "Si80": [9.08, 8.77, 9.66], "Si81": [9.93, 8.61, 1.91], "Si83": [7.38, 10.3, 7.61], "Si84": [3.37, 0.59, 6.18], "Si85": [9.28, 2.34, 10.9], "Si86": [8.47, 4.49, 2.99], "Si87": [2.09, 2.97, 7.15], "Si88": [4.86, 2.49, 7.85], "Si89": [4.35, 3.27, 3.28], "Si90": [5.87, 5.15, 10.57], "Zr91": [9.1, 5.41, 9.49], "Zr95": [7.12, 7.16, 6.08], "Zr96": [4.33, 6.72, 4.3], "Zr97": [7.18, 10.21, 0.76], "Zr98": [1.17, 4.45, 3.61], "Zr99": [10.84, 5.33, 0.79], "Zr101": [7.66, 2.43, 8.45], "Zr102": [4.31, 7.23, 8.36], "Zr104": [4.01, 7.74, 0.31], "Zr105": [9.69, 1.37, 4.97], "Zr106": [9.73, 4.32, 6.19], "Zr108": [6.55, 7.1, 2.03], "Cl109": [1.73, 3.42, 11.49]}}]}